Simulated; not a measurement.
{"formula": "LaRuAl4Si2", "space_group": "P4/mmm", "property": "orbital make-up of the electronic states", "method": {"name": "r²SCAN, with Löwdin's projections of the states", "program": "our DFT code", "known_error": "In our tests on 61 crystals, our DFT code and VASP agreed within 0.05 eV on a centre and 1 point on a share nine times in ten, but another choice of orbitals often changes a share by 10 to 60% of itself, and typically moves a centre by 0.1 eV, or by 0.3 for an early metal's d and 0.7 for a metal's p."}, "notes": ["Our DFT code projects the states on free atoms' orbitals, made orthogonal by Löwdin's method, and our own script averages over energy, so counts and shares are approximate.", "A shell's centre is the mean energy of the middle 80% of its filled states, over all its element's atoms, and its marks are the means around their 10% and 90% points. Its count includes its share of the bonds, so a formally empty shell has one too.", "Energies are from the Fermi level, and states are counted down to −12 eV, or −17 for La 5d, Al 3p and Si 3p. A shell may have gaps between its marks, so its centre is a mean and needn't be a level. Weight in a distant band can pull a mark far out, and the centre too.", "Densities of states are of both spins, and are converged to about 5%, except beside narrow peaks and in dips. Those at the Fermi level are averaged over about 0.1 eV, so beside a steep edge they take in its tail.", "The rest of the states lies in shells that aren't named, such as most elements' outer s, or in no orbital, as between the atoms. Most metals' empty p shells aren't projected on, so their neighbours' counts and shares take in part of that weight.", "The d shell of La is wide enough to take in part of the neighbours' states, so its weight in the filled states and at the Fermi level can be too high.", "The f shell of La is empty in the free atom, so its count is mixed in from other states, and its weight in the filled states and at the Fermi level depends much on the projection."], "structure": {"cell": {"a": 4.208, "c": 8.238}, "sites": [["La", "1a", 0, 0, 0], ["Ru", "1b", 0, 0, 0.5], ["Al", "4i", 0, 0.5, 0.3359], ["Si", "2h", 0.5, 0.5, 0.1415]], "relaxed_in": "r²SCAN", "starting_structure": "a calculated one, made by putting other elements into a structure from the Materials Project or the Crystallography Open Database and relaxing it with the learned potential PET-OMat"}, "values": {"filled_shells": {"La 5d": {"electrons_per_atom": 2.2, "centre_eV": -3.2, "lower_mark_eV": -8.2, "upper_mark_eV": -0.9}, "La 4f": {"electrons_per_atom": 0.2, "centre_eV": -1.57, "lower_mark_eV": -5.1, "upper_mark_eV": -0.2}, "Ru 4d": {"electrons_per_atom": 7.8, "centre_eV": -2.56, "lower_mark_eV": -4.6, "upper_mark_eV": -1.1}, "Al 3p": {"electrons_per_atom": 1.9, "centre_eV": -3.99, "lower_mark_eV": -8.6, "upper_mark_eV": -1.1}, "Si 3p": {"electrons_per_atom": 2.9, "centre_eV": -3.75, "lower_mark_eV": -7.3, "upper_mark_eV": -1.2}}, "states_at_the_fermi_level_per_eV_per_atom": 0.35, "mean_states_per_eV_per_atom_in_ranges_from_the_fermi_level": {"−1.5 to 0 eV": 0.36, "−0.3 to 0 eV": 0.25, "0 to 0.3 eV": 0.47, "0 to 1.5 eV": 0.44}, "shares_at_the_fermi_level_percent": {"Al 3p": 39, "Ru 4d": 14, "Si 3p": 12, "La 5d": 11, "La 4f": 6, "the rest": 17}, "states_at_the_fermi_level_per_eV_per_atom_of_its_element": {"La 5d": 0.32, "La 4f": 0.18, "Ru 4d": 0.39, "Al 3p": 0.28, "Si 3p": 0.18}}, "ground_state": {"method": "r²SCAN", "program": "our DFT code", "energy_above_hull_meV_per_atom": 5, "magnetic_order": "none"}, "notes_on_the_results": {"notes": ["Within 1.5 eV of the Fermi level the density of states, per eV and atom and averaged over about 0.1 eV, is highest (0.68) at the upper end of that range. Within 1.5 eV of the Fermi level it is lowest (0.21) at +0.45 eV."]}, "run_times": {"this_property": ["Our DFT code, r²SCAN single point with density of states (8 atoms, 405 k-points, 2,048-point k-mesh for the density of states): 10 s on 16 vCPUs (AMD EPYC)."]}}